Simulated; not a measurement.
{"formula": "Li6MnV3(PO4)6", "space_group": "P1", "property": "electric field gradients and quadrupole couplings", "method": {"name": "r²SCAN+U (U = 1.7 eV on Mn and 1 eV on V)", "program": "dft", "known_error": "In our tests on 74 crystals, none a known magnet or with a U, 83 quadrupole couplings lay typically 10% from the measured ones, but small ones can be far off, and in four salts with nearly degenerate d orbitals Fe's Mössbauer splittings were mostly 1.6 to 3 times too large."}, "notes": ["The gradients are for atoms at rest. Vzz is the tensor's principal value of largest size. A coupling is the size of eQVzz/h, for the isotope's tabulated quadrupole moment Q (Stone, IAEA, INDC(NDS)-0833, 2021). A site's number counts its element's sites in the structure's order.", "The gradients are those of the magnetic state, whose order, uneven filling of the orbitals or slight distortion can give a site a gradient or an asymmetry that the structure's symmetry forbids. Where it makes a site's atoms differ, the largest is given. An NQR line leaves out the hyperfine field of that order, which would split it.", "The remaining notes are on the crystal's structure and ground state.", "In our tests on oxides, the gap in r²SCAN with a U missed measured ones by 0.5 eV on average, and was about as often too wide as too narrow.", "r²SCAN+U can choose the wrong magnetic order, or give one to a crystal that really has none.", "With a U, an order of the d orbitals can distort a crystal far more than it really does."], "caution": "Some of these results are doubtful; see the notes after them.", "structure": {"cell": {"a": 8.383, "b": 8.39, "c": 8.865, "alpha": 62.06, "beta": 62.31, "gamma": 60.06}, "sites": [["Li", "1a", 0, 0, 0], ["Li", "1a", 0.0602, 0.8126, 0.7058], ["Li", "1a", 0.2527, 0.4057, 0.9983], ["Li", "1a", 0.4091, 0.0747, 0.7031], ["Li", "1a", 0.5973, 0.6519, 0.9972], ["Li", "1a", 0.6733, 0.4613, 0.7039], ["Mn", "1a", 0.9806, 0.3826, 0.9076], ["V", "1a", 0.1869, 0.5864, 0.2896], ["V", "1a", 0.4778, 0.882, 0.4108], ["V", "1a", 0.6825, 0.0856, 0.7985], ["P", "1a", 0.0869, 0.1856, 0.6027], ["P", "1a", 0.3, 0.9796, 0.102], ["P", "1a", 0.3735, 0.4904, 0.6032], ["P", "1a", 0.578, 0.2711, 0.1029], ["P", "1a", 0.7843, 0.7749, 0.6007], ["P", "1a", 0.868, 0.7033, 0.1026], ["O", "1a", 0.0724, 0.603, 0.1218], ["O", "1a", 0.1286, 0.1695, 0.7638], ["O", "1a", 0.1407, 0.3439, 0.4396], ["O", "1a", 0.1769, 0.1921, 0.0664], ["O", "1a", 0.1881, 0.5319, 0.7624], ["O", "1a", 0.1986, 0.8569, 0.1249], ["O", "1a", 0.2098, 0.9836, 0.573], ["O", "1a", 0.3248, 0.5463, 0.4377], ["O", "1a", 0.359, 0.9005, 0.2726], ["O", "1a", 0.4548, 0.4763, 0.1195], ["O", "1a", 0.4852, 0.6102, 0.572], ["O", "1a", 0.4899, 0.9435, 0.9434], ["O", "1a", 0.4966, 0.1283, 0.271], ["O", "1a", 0.4981, 0.2725, 0.6558], ["O", "1a", 0.5442, 0.2746, 0.9409], ["O", "1a", 0.5818, 0.8837, 0.5679], ["O", "1a", 0.7226, 0.7565, 0.2719], ["O", "1a", 0.7677, 0.5905, 0.7605], ["O", "1a", 0.7904, 0.2222, 0.0653], ["O", "1a", 0.818, 0.9036, 0.6545], ["O", "1a", 0.8194, 0.5793, 0.0616], ["O", "1a", 0.8709, 0.2231, 0.6533], ["O", "1a", 0.8722, 0.8944, 0.9418], ["O", "1a", 0.9412, 0.7297, 0.4364]], "relaxed_in": "r²SCAN+U (U = 1.7 eV on Mn and 1 eV on V)", "starting_structure": "a calculated one from the Alexandria database"}, "values": {"sites": {"Li1": {"Vzz_1e21_V_per_m2": -0.13, "asymmetry": 0.82, "isotope": "7Li", "quadrupole_coupling_size_MHz": 0.126, "highest_NQR_line_MHz": 0.07}, "Li2": {"Vzz_1e21_V_per_m2": 0.143, "asymmetry": 0.61, "isotope": "7Li", "quadrupole_coupling_size_MHz": 0.138, "highest_NQR_line_MHz": 0.073}, "Li3": {"Vzz_1e21_V_per_m2": -0.138, "asymmetry": 0.67, "isotope": "7Li", "quadrupole_coupling_size_MHz": 0.133, "highest_NQR_line_MHz": 0.071}, "Li4": {"Vzz_1e21_V_per_m2": 0.152, "asymmetry": 0.29, "isotope": "7Li", "quadrupole_coupling_size_MHz": 0.147, "highest_NQR_line_MHz": 0.075}, "Li5": {"Vzz_1e21_V_per_m2": -0.154, "asymmetry": 0.62, "isotope": "7Li", "quadrupole_coupling_size_MHz": 0.149, "highest_NQR_line_MHz": 0.079}, "Li6": {"Vzz_1e21_V_per_m2": 0.145, "asymmetry": 0.51, "isotope": "7Li", "quadrupole_coupling_size_MHz": 0.141, "highest_NQR_line_MHz": 0.073}, "Mn": {"Vzz_1e21_V_per_m2": 1.64, "asymmetry": 0.32, "isotope": "55Mn", "quadrupole_coupling_size_MHz": 13.1, "highest_NQR_line_MHz": 3.86}, "V1": {"Vzz_1e21_V_per_m2": 7.65, "asymmetry": 0.48, "Vzz_axis": "at 55° to its shortest bond (to O)", "isotope": "51V", "quadrupole_coupling_size_MHz": 9.62, "highest_NQR_line_MHz": 2.01}, "V2": {"Vzz_1e21_V_per_m2": 8.16, "asymmetry": 0.08, "Vzz_axis": "towards a neighbouring O", "isotope": "51V", "quadrupole_coupling_size_MHz": 10.3, "highest_NQR_line_MHz": 2.2}, "V3": {"Vzz_1e21_V_per_m2": 8.73, "asymmetry": 0.18, "Vzz_axis": "at 57° to its shortest bond (to O)", "isotope": "51V", "quadrupole_coupling_size_MHz": 11.0, "highest_NQR_line_MHz": 2.34}, "P1": {"Vzz_1e21_V_per_m2": -1.44, "asymmetry": 0.38}, "P2": {"Vzz_1e21_V_per_m2": -2.69, "asymmetry": 0.75}, "P3": {"Vzz_1e21_V_per_m2": -1.22, "asymmetry": 0.24}, "P4": {"Vzz_1e21_V_per_m2": -2.05, "asymmetry": 0.92}, "P5": {"Vzz_1e21_V_per_m2": -2.01, "asymmetry": 0.87}, "P6": {"Vzz_1e21_V_per_m2": -2.04, "asymmetry": 0.75}, "O1": {"Vzz_1e21_V_per_m2": 9.06, "asymmetry": 0.41, "isotope": "17O", "quadrupole_coupling_size_MHz": 5.61, "highest_NQR_line_MHz": 1.63}, "O2": {"Vzz_1e21_V_per_m2": 8.44, "asymmetry": 0.15, "isotope": "17O", "quadrupole_coupling_size_MHz": 5.23, "highest_NQR_line_MHz": 1.56}, "O3": {"Vzz_1e21_V_per_m2": 10.2, "asymmetry": 0.17, "isotope": "17O", "quadrupole_coupling_size_MHz": 6.34, "highest_NQR_line_MHz": 1.89}, "O4": {"Vzz_1e21_V_per_m2": 8.9, "asymmetry": 0.35, "isotope": "17O", "quadrupole_coupling_size_MHz": 5.51, "highest_NQR_line_MHz": 1.62}, "O5": {"Vzz_1e21_V_per_m2": 8.44, "asymmetry": 0.12, "isotope": "17O", "quadrupole_coupling_size_MHz": 5.23, "highest_NQR_line_MHz": 1.56}, "O6": {"Vzz_1e21_V_per_m2": 9.13, "asymmetry": 0.46, "isotope": "17O", "quadrupole_coupling_size_MHz": 5.65, "highest_NQR_line_MHz": 1.63}, "O7": {"Vzz_1e21_V_per_m2": 9.16, "asymmetry": 0.5, "isotope": "17O", "quadrupole_coupling_size_MHz": 5.67, "highest_NQR_line_MHz": 1.63}, "O8": {"Vzz_1e21_V_per_m2": 10.1, "asymmetry": 0.21, "isotope": "17O", "quadrupole_coupling_size_MHz": 6.22, "highest_NQR_line_MHz": 1.85}, "O9": {"Vzz_1e21_V_per_m2": 9.7, "asymmetry": 0.21, "isotope": "17O", "quadrupole_coupling_size_MHz": 6.01, "highest_NQR_line_MHz": 1.79}, "O10": {"Vzz_1e21_V_per_m2": 9.03, "asymmetry": 0.4, "isotope": "17O", "quadrupole_coupling_size_MHz": 5.59, "highest_NQR_line_MHz": 1.63}, "O11": {"Vzz_1e21_V_per_m2": 9.6, "asymmetry": 0.65, "isotope": "17O", "quadrupole_coupling_size_MHz": 5.94, "highest_NQR_line_MHz": 1.66}, "O12": {"Vzz_1e21_V_per_m2": 8.59, "asymmetry": 0.23, "isotope": "17O", "quadrupole_coupling_size_MHz": 5.32, "highest_NQR_line_MHz": 1.58}, "O13": {"Vzz_1e21_V_per_m2": 10.5, "asymmetry": 0.16, "isotope": "17O", "quadrupole_coupling_size_MHz": 6.53, "highest_NQR_line_MHz": 1.95}, "O14": {"Vzz_1e21_V_per_m2": 9.71, "asymmetry": 0.26, "isotope": "17O", "quadrupole_coupling_size_MHz": 6.01, "highest_NQR_line_MHz": 1.78}, "O15": {"Vzz_1e21_V_per_m2": 8.6, "asymmetry": 0.27, "isotope": "17O", "quadrupole_coupling_size_MHz": 5.33, "highest_NQR_line_MHz": 1.58}, "O16": {"Vzz_1e21_V_per_m2": 9.34, "asymmetry": 0.5, "isotope": "17O", "quadrupole_coupling_size_MHz": 5.78, "highest_NQR_line_MHz": 1.66}, "O17": {"Vzz_1e21_V_per_m2": 10.3, "asymmetry": 0.42, "isotope": "17O", "quadrupole_coupling_size_MHz": 6.39, "highest_NQR_line_MHz": 1.86}, "O18": {"Vzz_1e21_V_per_m2": 8.41, "asymmetry": 0.16, "isotope": "17O", "quadrupole_coupling_size_MHz": 5.21, "highest_NQR_line_MHz": 1.55}, "O19": {"Vzz_1e21_V_per_m2": 8.98, "asymmetry": 0.28, "isotope": "17O", "quadrupole_coupling_size_MHz": 5.56, "highest_NQR_line_MHz": 1.64}, "O20": {"Vzz_1e21_V_per_m2": 9.73, "asymmetry": 0.26, "isotope": "17O", "quadrupole_coupling_size_MHz": 6.02, "highest_NQR_line_MHz": 1.78}, "O21": {"Vzz_1e21_V_per_m2": 9.0, "asymmetry": 0.35, "isotope": "17O", "quadrupole_coupling_size_MHz": 5.57, "highest_NQR_line_MHz": 1.63}, "O22": {"Vzz_1e21_V_per_m2": 9.78, "asymmetry": 0.25, "isotope": "17O", "quadrupole_coupling_size_MHz": 6.06, "highest_NQR_line_MHz": 1.79}, "O23": {"Vzz_1e21_V_per_m2": 8.6, "asymmetry": 0.26, "isotope": "17O", "quadrupole_coupling_size_MHz": 5.32, "highest_NQR_line_MHz": 1.58}, "O24": {"Vzz_1e21_V_per_m2": 10.0, "asymmetry": 0.19, "isotope": "17O", "quadrupole_coupling_size_MHz": 6.21, "highest_NQR_line_MHz": 1.85}}}, "ground_state": {"method": "r²SCAN+U", "program": "dft", "energy_above_hull_meV_per_atom": 21, "magnetic_order": "ferromagnetic", "kind_of_order_is_decided_in_this_method": false}, "notes_on_the_results": {"notes": ["By Löwdin's projections, V1's d orbitals hold 3.12 electrons, and dxy + dx²−y² − (dxz + dyz)/2 − dz² is +0.53, with z along the axis of Vzz; V2's d orbitals hold 3.04 electrons, and dxy + dx²−y² − (dxz + dyz)/2 − dz² is +0.61, with z along the axis of Vzz; V3's d orbitals hold 3.18 electrons, and dxy + dx²−y² − (dxz + dyz)/2 − dz² is +0.49, with z along the axis of Vzz. These counts move charge from anions to cations, so they compare only between sites with like neighbours, and to about 0.03 electron. A positive imbalance makes Vzz more positive, but uneven p orbitals, which aren't counted, often outweigh it.", "Where the asymmetry is near 1, Vzz's sign and axis say little.", "The remaining notes are on the crystal's structure and ground state.", "The crystal's relaxation began in space group R3 with 40 atoms in the primitive cell, and didn't keep that symmetry.", "The magnetic order is undecided, since the lowest states are too close to rank with confidence.", "The electrons with a U may settle in several states, and this is the lowest that a search found in this cell."]}, "run_times": {"this_property": ["r²SCAN+U single point with electric field gradients (40 atoms, 90 k-points, spin-polarised): 4.7 min on 16 vCPUs (Intel Xeon).", "r²SCAN+U single point (40 atoms, 90 k-points, spin-polarised): 2.1 min on 16 vCPUs (AMD EPYC).", "Together these used 1.8 vCPU-hours."]}}